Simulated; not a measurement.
{"series": "on amorphous SiO₂ with 4.1 OH per nm²: first AlL₃ binds at O–H and loses L as HL; then the grafted group loses L as HL to another O–H; and in this step H₂O replaces the grafted group's L with OH, releasing HL", "what_changes": "the ligand L", "about": "These values are gathered from the members' own records, and the series may have further members that aren't given here. A pair of members is compared in the methods that have both. The methods disagree on it if two put it in opposite orders, each by more than any stated margin, and it's otherwise too close to tell if one is within that margin. Signs are counted likewise. A percentage is null where the mean size is within the margin. Agreement between methods doesn't show that they're right.", "quantities": [{"quantity": "the largest rise on the whole way from the reactants to the products, any desorption included, in eV", "methods_and_checks": [{"for": ["Cl"], "about": "Plane-wave PAW DFT on slabs in VASP 6.6.1, with no zero-point terms. A learned potential proposed the structures, r²SCAN+rVV10 converged them, and any other method is a single point on those. This sort of step missed our check against measurements. Against 4 measured apparent activation energies, of silanes with silica's OH and of water with Al–CH₃, with zero-point terms added, r²SCAN+rVV10 was off by 0.27 eV on average (31% of their mean size), and too low in 2. On the same structures the error was 0.26 eV (30%) in HSE06-D3(BJ), 0.28 eV (33%) in rev-vdW-DF2, 0.48 eV (56%) in RPBE. Of 5 differences over 0.3 eV between those cases, r²SCAN+rVV10 had the right sign in 3, and was off by 0.45 eV (55%) on average. One reference was measured in supercritical CO₂, and one is our slope through two measured rates. No barrier of a metal precursor, or on a nitride, was checked. As a rough test of energies, one molecule's ligand exchanges in r²SCAN+rVV10 released this share of a whole cycle's measured heat, which includes the film's condensation: 72% for Al₂O₃. These checks, and any counts of repeated searches, are from calculations in our DFT code, another code. On our DFT code's structures for 81 cases, VASP's barriers and energies differed from that code's by a mean 0.016 eV in r²SCAN+rVV10 (1.4% of their mean size), by 0.009 eV or less in HSE06-D3(BJ) and RPBE (under 1%), and by 0.031 eV in rev-vdW-DF2 (3%). In the 38 quickest of 64 cases that were repeated whole, r²SCAN+rVV10's values differed by a median 0.013 eV (1%). But three of those searches ended with another path or site, and had values up to fourfold, or 1.5 eV, apart. RPBE has no dispersion term, so can put a state that dispersion binds, as it does a large adsorbed molecule, far too high. The methods' agreement is therefore also counted without it. A value “on a cluster” is a hybrid's on the slab, corrected to the named method on a cluster that is cut from it, and so isn't independent of that hybrid's."}, {"for": ["Me"], "about": "Plane-wave PAW DFT on slabs in VASP 6.6.1, with no zero-point terms. A learned potential proposed the structures, r²SCAN+rVV10 converged them, and any other method is a single point on those. This sort of step missed our check against measurements. Against 4 measured apparent activation energies, of silanes with silica's OH and of water with Al–CH₃, with zero-point terms added, r²SCAN+rVV10 was off by 0.27 eV on average (31% of their mean size), and too low in 2. On the same structures the error was 0.26 eV (30%) in HSE06-D3(BJ), 0.28 eV (33%) in rev-vdW-DF2, 0.48 eV (56%) in RPBE. Of 5 differences over 0.3 eV between those cases, r²SCAN+rVV10 had the right sign in 3, and was off by 0.45 eV (55%) on average. One reference was measured in supercritical CO₂, and one is our slope through two measured rates. No barrier of a metal precursor, or on a nitride, was checked. As a rough test of energies, one molecule's ligand exchanges in r²SCAN+rVV10 released this share of a whole cycle's measured heat, which includes the film's condensation: 72% for Al₂O₃. These checks, and any counts of repeated searches, are from calculations in our DFT code, another code. On our DFT code's structures for 81 cases, VASP's barriers and energies differed from that code's by a mean 0.016 eV in r²SCAN+rVV10 (1.4% of their mean size), by 0.009 eV or less in HSE06-D3(BJ) and RPBE (under 1%), and by 0.031 eV in rev-vdW-DF2 (3%). In the 38 quickest of 64 cases that were repeated whole, r²SCAN+rVV10's values differed by a median 0.013 eV (1%). But three of those searches ended with another path or site, and had values up to fourfold, or 1.5 eV, apart. RPBE has no dispersion term, so can put a state that dispersion binds, as it does a large adsorbed molecule, far too high. The methods' agreement is therefore also counted without it."}], "members": [{"member": "Cl", "note": "No saddle was found. Its own record lists a doubt. Its first exchange was kept to paired silanols, and so may be at another site than that exchange's own record has. It lies at whichever site of one amorphous patch its own search chose, so a difference from another member can be that of their sites.", "r²SCAN+rVV10": 1.93, "CCSD(T) on a cluster": 1.79, "HSE06-D3(BJ)": 1.86, "rev-vdW-DF2": 1.74, "RPBE": 1.0, "ωB97M-V on a cluster": 1.83}, {"member": "Me", "note": "Its own record lists a doubt. Its first exchange was kept to paired silanols, and so may be at another site than that exchange's own record has. It lies at whichever site of one amorphous patch its own search chose, so a difference from another member can be that of their sites.", "r²SCAN+rVV10": 0.62, "HSE06-D3(BJ)": 0.7, "rev-vdW-DF2": 0.64, "RPBE": 0.65}], "agreement": {"margin": 0.03, "all methods but CCSD(T) on a cluster and RPBE and ωB97M-V on a cluster": {"on_each_member's_sign": {"agree": 2, "disagree": 0}, "on_each_pair's_order": {"agree": 1, "disagree": 0}}, "all methods": {"on_each_member's_sign": {"agree": 2, "disagree": 0}, "on_each_pair's_order": {"agree": 1, "disagree": 0}}, "HSE06-D3(BJ) against r²SCAN+rVV10": {"on_each_member's_sign": {"agree": 2, "disagree": 0}, "on_each_pair's_order": {"agree": 1, "disagree": 0}, "mean_difference": 0.005, "mean_absolute_difference_as_percent_of_the_mean_size": 5.9, "mean_absolute_difference_in_changes_between_members_as_percent_of_their_mean_size": 11.5}, "rev-vdW-DF2 against r²SCAN+rVV10": {"on_each_member's_sign": {"agree": 2, "disagree": 0}, "on_each_pair's_order": {"agree": 1, "disagree": 0}, "mean_difference": -0.085, "mean_absolute_difference_as_percent_of_the_mean_size": 8.2, "mean_absolute_difference_in_changes_between_members_as_percent_of_their_mean_size": 16.0}, "RPBE against r²SCAN+rVV10": {"on_each_member's_sign": {"agree": 2, "disagree": 0}, "on_each_pair's_order": {"agree": 1, "disagree": 0}, "mean_difference": -0.45, "mean_absolute_difference_as_percent_of_the_mean_size": 37.6, "mean_absolute_difference_in_changes_between_members_as_percent_of_their_mean_size": 73.3}}}, {"quantity": "the adsorption energy, in eV", "methods_and_checks": [{"for": ["Cl"], "about": "Plane-wave PAW DFT on slabs in VASP 6.6.1, with no zero-point terms. A learned potential proposed the structures, r²SCAN+rVV10 converged them, and any other method is a single point on those. This sort of step missed our check against measurements. Against 4 measured apparent activation energies, of silanes with silica's OH and of water with Al–CH₃, with zero-point terms added, r²SCAN+rVV10 was off by 0.27 eV on average (31% of their mean size), and too low in 2. On the same structures the error was 0.26 eV (30%) in HSE06-D3(BJ), 0.28 eV (33%) in rev-vdW-DF2, 0.48 eV (56%) in RPBE. Of 5 differences over 0.3 eV between those cases, r²SCAN+rVV10 had the right sign in 3, and was off by 0.45 eV (55%) on average. One reference was measured in supercritical CO₂, and one is our slope through two measured rates. No barrier of a metal precursor, or on a nitride, was checked. As a rough test of energies, one molecule's ligand exchanges in r²SCAN+rVV10 released this share of a whole cycle's measured heat, which includes the film's condensation: 72% for Al₂O₃. These checks, and any counts of repeated searches, are from calculations in our DFT code, another code. On our DFT code's structures for 81 cases, VASP's barriers and energies differed from that code's by a mean 0.016 eV in r²SCAN+rVV10 (1.4% of their mean size), by 0.009 eV or less in HSE06-D3(BJ) and RPBE (under 1%), and by 0.031 eV in rev-vdW-DF2 (3%). In the 38 quickest of 64 cases that were repeated whole, r²SCAN+rVV10's values differed by a median 0.013 eV (1%). But three of those searches ended with another path or site, and had values up to fourfold, or 1.5 eV, apart. RPBE has no dispersion term, so can put a state that dispersion binds, as it does a large adsorbed molecule, far too high. The methods' agreement is therefore also counted without it. A value “on a cluster” is a hybrid's on the slab, corrected to the named method on a cluster that is cut from it, and so isn't independent of that hybrid's."}, {"for": ["Me"], "about": "Plane-wave PAW DFT on slabs in VASP 6.6.1, with no zero-point terms. A learned potential proposed the structures, r²SCAN+rVV10 converged them, and any other method is a single point on those. This sort of step missed our check against measurements. Against 4 measured apparent activation energies, of silanes with silica's OH and of water with Al–CH₃, with zero-point terms added, r²SCAN+rVV10 was off by 0.27 eV on average (31% of their mean size), and too low in 2. On the same structures the error was 0.26 eV (30%) in HSE06-D3(BJ), 0.28 eV (33%) in rev-vdW-DF2, 0.48 eV (56%) in RPBE. Of 5 differences over 0.3 eV between those cases, r²SCAN+rVV10 had the right sign in 3, and was off by 0.45 eV (55%) on average. One reference was measured in supercritical CO₂, and one is our slope through two measured rates. No barrier of a metal precursor, or on a nitride, was checked. As a rough test of energies, one molecule's ligand exchanges in r²SCAN+rVV10 released this share of a whole cycle's measured heat, which includes the film's condensation: 72% for Al₂O₃. These checks, and any counts of repeated searches, are from calculations in our DFT code, another code. On our DFT code's structures for 81 cases, VASP's barriers and energies differed from that code's by a mean 0.016 eV in r²SCAN+rVV10 (1.4% of their mean size), by 0.009 eV or less in HSE06-D3(BJ) and RPBE (under 1%), and by 0.031 eV in rev-vdW-DF2 (3%). In the 38 quickest of 64 cases that were repeated whole, r²SCAN+rVV10's values differed by a median 0.013 eV (1%). But three of those searches ended with another path or site, and had values up to fourfold, or 1.5 eV, apart. RPBE has no dispersion term, so can put a state that dispersion binds, as it does a large adsorbed molecule, far too high. The methods' agreement is therefore also counted without it."}], "members": [{"member": "Cl", "note": "Its own record lists a doubt. In its adsorbed state a bond of the surface's own has already changed. Its first exchange was kept to paired silanols, and so may be at another site than that exchange's own record has. It lies at whichever site of one amorphous patch its own search chose, so a difference from another member can be that of their sites.", "r²SCAN+rVV10": -1.44, "CCSD(T) on a cluster": -1.28, "HSE06-D3(BJ)": -1.35, "rev-vdW-DF2": -1.28, "RPBE": -0.52, "ωB97M-V on a cluster": -1.32}, {"member": "Me", "note": "Its own record lists a doubt. Its first exchange was kept to paired silanols, and so may be at another site than that exchange's own record has. It lies at whichever site of one amorphous patch its own search chose, so a difference from another member can be that of their sites.", "r²SCAN+rVV10": -0.91, "HSE06-D3(BJ)": -0.81, "rev-vdW-DF2": -0.8, "RPBE": -0.35}], "agreement": {"margin": 0.03, "all methods but CCSD(T) on a cluster and RPBE and ωB97M-V on a cluster": {"on_each_member's_sign": {"agree": 2, "disagree": 0}, "on_each_pair's_order": {"agree": 1, "disagree": 0}}, "all methods": {"on_each_member's_sign": {"agree": 2, "disagree": 0}, "on_each_pair's_order": {"agree": 1, "disagree": 0}}, "HSE06-D3(BJ) against r²SCAN+rVV10": {"on_each_member's_sign": {"agree": 2, "disagree": 0}, "on_each_pair's_order": {"agree": 1, "disagree": 0}, "mean_difference": 0.095, "mean_absolute_difference_as_percent_of_the_mean_size": 8.1, "mean_absolute_difference_in_changes_between_members_as_percent_of_their_mean_size": 1.9}, "rev-vdW-DF2 against r²SCAN+rVV10": {"on_each_member's_sign": {"agree": 2, "disagree": 0}, "on_each_pair's_order": {"agree": 1, "disagree": 0}, "mean_difference": 0.135, "mean_absolute_difference_as_percent_of_the_mean_size": 11.5, "mean_absolute_difference_in_changes_between_members_as_percent_of_their_mean_size": 9.4}, "RPBE against r²SCAN+rVV10": {"on_each_member's_sign": {"agree": 2, "disagree": 0}, "on_each_pair's_order": {"agree": 1, "disagree": 0}, "mean_difference": 0.74, "mean_absolute_difference_as_percent_of_the_mean_size": 63.0, "mean_absolute_difference_in_changes_between_members_as_percent_of_their_mean_size": 67.9}}}, {"quantity": "the reaction energy, in eV", "methods_and_checks": [{"for": ["Cl"], "about": "Plane-wave PAW DFT on slabs in VASP 6.6.1, with no zero-point terms. A learned potential proposed the structures, r²SCAN+rVV10 converged them, and any other method is a single point on those. This sort of step missed our check against measurements. Against 4 measured apparent activation energies, of silanes with silica's OH and of water with Al–CH₃, with zero-point terms added, r²SCAN+rVV10 was off by 0.27 eV on average (31% of their mean size), and too low in 2. On the same structures the error was 0.26 eV (30%) in HSE06-D3(BJ), 0.28 eV (33%) in rev-vdW-DF2, 0.48 eV (56%) in RPBE. Of 5 differences over 0.3 eV between those cases, r²SCAN+rVV10 had the right sign in 3, and was off by 0.45 eV (55%) on average. One reference was measured in supercritical CO₂, and one is our slope through two measured rates. No barrier of a metal precursor, or on a nitride, was checked. As a rough test of energies, one molecule's ligand exchanges in r²SCAN+rVV10 released this share of a whole cycle's measured heat, which includes the film's condensation: 72% for Al₂O₃. These checks, and any counts of repeated searches, are from calculations in our DFT code, another code. On our DFT code's structures for 81 cases, VASP's barriers and energies differed from that code's by a mean 0.016 eV in r²SCAN+rVV10 (1.4% of their mean size), by 0.009 eV or less in HSE06-D3(BJ) and RPBE (under 1%), and by 0.031 eV in rev-vdW-DF2 (3%). In the 38 quickest of 64 cases that were repeated whole, r²SCAN+rVV10's values differed by a median 0.013 eV (1%). But three of those searches ended with another path or site, and had values up to fourfold, or 1.5 eV, apart. RPBE has no dispersion term, so can put a state that dispersion binds, as it does a large adsorbed molecule, far too high. The methods' agreement is therefore also counted without it. A value “on a cluster” is a hybrid's on the slab, corrected to the named method on a cluster that is cut from it, and so isn't independent of that hybrid's."}, {"for": ["Me"], "about": "Plane-wave PAW DFT on slabs in VASP 6.6.1, with no zero-point terms. A learned potential proposed the structures, r²SCAN+rVV10 converged them, and any other method is a single point on those. This sort of step missed our check against measurements. Against 4 measured apparent activation energies, of silanes with silica's OH and of water with Al–CH₃, with zero-point terms added, r²SCAN+rVV10 was off by 0.27 eV on average (31% of their mean size), and too low in 2. On the same structures the error was 0.26 eV (30%) in HSE06-D3(BJ), 0.28 eV (33%) in rev-vdW-DF2, 0.48 eV (56%) in RPBE. Of 5 differences over 0.3 eV between those cases, r²SCAN+rVV10 had the right sign in 3, and was off by 0.45 eV (55%) on average. One reference was measured in supercritical CO₂, and one is our slope through two measured rates. No barrier of a metal precursor, or on a nitride, was checked. As a rough test of energies, one molecule's ligand exchanges in r²SCAN+rVV10 released this share of a whole cycle's measured heat, which includes the film's condensation: 72% for Al₂O₃. These checks, and any counts of repeated searches, are from calculations in our DFT code, another code. On our DFT code's structures for 81 cases, VASP's barriers and energies differed from that code's by a mean 0.016 eV in r²SCAN+rVV10 (1.4% of their mean size), by 0.009 eV or less in HSE06-D3(BJ) and RPBE (under 1%), and by 0.031 eV in rev-vdW-DF2 (3%). In the 38 quickest of 64 cases that were repeated whole, r²SCAN+rVV10's values differed by a median 0.013 eV (1%). But three of those searches ended with another path or site, and had values up to fourfold, or 1.5 eV, apart. RPBE has no dispersion term, so can put a state that dispersion binds, as it does a large adsorbed molecule, far too high. The methods' agreement is therefore also counted without it."}], "members": [{"member": "Cl", "note": "Its own record lists a doubt. Its first exchange was kept to paired silanols, and so may be at another site than that exchange's own record has. It lies at whichever site of one amorphous patch its own search chose, so a difference from another member can be that of their sites.", "r²SCAN+rVV10": 0.22, "HSE06-D3(BJ)": 0.32, "rev-vdW-DF2": 0.22, "RPBE": 0.31}, {"member": "Me", "note": "Its own record lists a doubt. Its first exchange was kept to paired silanols, and so may be at another site than that exchange's own record has. It lies at whichever site of one amorphous patch its own search chose, so a difference from another member can be that of their sites.", "r²SCAN+rVV10": -1.48, "HSE06-D3(BJ)": -1.35, "rev-vdW-DF2": -1.36, "RPBE": -1.29}], "agreement": {"margin": 0.03, "all methods but RPBE": {"on_each_member's_sign": {"agree": 2, "disagree": 0}, "on_each_pair's_order": {"agree": 1, "disagree": 0}}, "all methods": {"on_each_member's_sign": {"agree": 2, "disagree": 0}, "on_each_pair's_order": {"agree": 1, "disagree": 0}}, "HSE06-D3(BJ) against r²SCAN+rVV10": {"on_each_member's_sign": {"agree": 2, "disagree": 0}, "on_each_pair's_order": {"agree": 1, "disagree": 0}, "mean_difference": 0.115, "mean_absolute_difference_as_percent_of_the_mean_size": 13.5, "mean_absolute_difference_in_changes_between_members_as_percent_of_their_mean_size": 1.8}, "rev-vdW-DF2 against r²SCAN+rVV10": {"on_each_member's_sign": {"agree": 2, "disagree": 0}, "on_each_pair's_order": {"agree": 1, "disagree": 0}, "mean_difference": 0.06, "mean_absolute_difference_as_percent_of_the_mean_size": 7.1, "mean_absolute_difference_in_changes_between_members_as_percent_of_their_mean_size": 7.1}, "RPBE against r²SCAN+rVV10": {"on_each_member's_sign": {"agree": 2, "disagree": 0}, "on_each_pair's_order": {"agree": 1, "disagree": 0}, "mean_difference": 0.14, "mean_absolute_difference_as_percent_of_the_mean_size": 16.5, "mean_absolute_difference_in_changes_between_members_as_percent_of_their_mean_size": 5.9}}}]}